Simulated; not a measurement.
{"formula": "BaSrReN3", "space_group": "P6_3/mmc", "property": "spin–orbit splittings at the band edges", "method": {"name": "r²SCAN with spin–orbit coupling", "program": "dft", "known_error": "In our tests on 11 semiconductors with no atom heavier than tellurium, r²SCAN's split-off energies were typically 5% under the measured ones (in Carrier and Wei, arXiv:cond-mat/0403409), while its gaps are usually too narrow, and its spin splittings have had only one test against measurement (Sakano et al., arXiv:1205.3005)."}, "notes": ["The bands, and so the gap, were made self-consistent with spin–orbit coupling, with no atom moved.", "The crystal has an inversion, which with time reversal keeps every level twofold, so no band's spins are split.", "The remaining notes are on the crystal's structure and ground state.", "The gap in r²SCAN is typically 20 to 30% too narrow, by our tests."], "structure": {"cell": {"a": 6.351, "c": 7.147}, "sites": [["Ba", "2c", "1/3", "2/3", 0.25], ["Sr", "2a", 0, 0, 0], ["Re", "2d", "1/3", "2/3", 0.75], ["N", "6h", 0.8289, 0.6578, 0.25]], "relaxed_in": "r²SCAN", "starting_structure": "a calculated one from the Alexandria database"}, "values": {"r²SCAN_gap_without_the_coupling_eV": 2.79, "r²SCAN_gap_with_the_coupling_eV": 2.73, "valence_top_at": "H", "conduction_bottom_at": "Γ", "valence_spin_splitting_meV": 0, "valence_spin_splitting_coefficient_α_eV_Å": 0, "conduction_spin_splitting_meV": 0, "conduction_spin_splitting_coefficient_α_eV_Å": 0}, "ground_state": {"method": "r²SCAN", "program": "dft", "energy_above_hull_meV_per_atom": 0, "magnetic_order": "none"}, "notes_on_the_results": {"notes": ["Without the coupling, neither edge is a threefold level that lies clear of the other bands, so no split-off energy is given."]}, "run_times": {"this_property": ["r²SCAN+SOC single point with band energies (12 atoms, 4×4×4 k-mesh, with a search for the band edges over many further k-points): 9 s on 16 vCPUs (AMD EPYC)."]}}